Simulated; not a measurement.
{"fragment": "H", "formula": "H", "covered_by": "Si*, 20 in the cell, or 12.6 a nm²", "face": "MnP-type RhSi(011)", "about": "Part of a network of reactions for the thermal atomic layer deposition of RhSi on itself. The slab was cut from the crystal at rev-vdW-DF2's lattice (a = 5.570, b = 3.107, c = 6.393 Å), and is 7.0 Å thick, with its lowest 50% of atoms held and Si outermost. In rev-vdW-DF2 it had the lowest surface energy of 38 endings of 9 low-index faces that aren't polar, each in its smallest cell, at chemical potentials midway between those of the film's equilibria with its two neighbouring solids. In rev-vdW-DF2's tests of this slab with Cl, CO and an adatom, a finer k-mesh than the energies' moved an energy of adsorption by up to 0.02 eV (1.2%), and more held layers by 0.05 eV (3.8%), where the percentages are of those energies' mean size. The film is taken to be this form of the crystal, though it may grow in another, or be amorphous.", "method": "Plane-wave PAW DFT in our DFT code. rev-vdW-DF2 made the structures and vibrations, from starts that learned potentials proposed, and r²SCAN+rVV10, optB88-vdW and RPBE are single points on those structures. optB88-vdW is close kin to rev-vdW-DF2, so their agreement shows little. RPBE has no dispersion, so it binds large fragments too weakly, to the slab and to each other. A star marks what is adsorbed. Energies are electronic, with no zero-point energy unless they say so. PET-MAD ran with D3 dispersion. The slab is Rh48Si48, with its lowest 48 atoms held, in a cell of 1.58 nm² by 25 Å, with a dipole correction. Its k-mesh is 2×2 shifted for structures and 2×2 shifted for energies, which are extrapolated from a Gaussian smearing of 0.2 eV. Each energy had a search for lower electronic states. rev-vdW-DF2's also tested for a magnet, and the other methods have spin only where it found one. In a bond or a structure the slab's atoms are marked (s) and the layer's (l), and z is from the slab's highest atom under the layer alone. Atoms count as bonded within 1.22 times the sum of their covalent radii plus 0.1 Å, and hollows of different stacking aren't told apart. Wavenumbers are with the slab held still, so by the reduced mass the stretch of a bond to one of its atoms is too low, by up to about half where that atom is much the lighter. The layer is held still too, so the stretch of a heavy atom's bond to one of its light atoms can be several times too low. The layer serves as the surface. Its atoms stay near their places in the lowest arrangement found in which all touch the slab, and none of the slab's moves by over about 1.8 Å. Each energy is taken against that layer alone. Whatever the equation names is added to the whole layer. Whether such a layer would form, or last at a process's temperature, isn't tested here.", "the_layer_alone_in_rev-vdW-DF2": {"copies_by_their_bonds": {"Si to 2 Rh and 1 Si": 8, "Si to 1 Rh and 1 Si": 7, "Si to 1 Si": 3, "Si to 2 Rh": 1, "Si to 1 Rh and 2 Si": 1}, "contacts_of_bonding_length_between_copies": {"Si–Si": 27}}, "known_errors": ["Against 9 binding energies of H, O and small molecules on Ru, Rh and Ir, derived from measurements, the mean absolute error was 0.33 eV (29% of the mean size) in rev-vdW-DF2, 0.49 (43%) in r²SCAN+rVV10, 0.33 (29%) in optB88-vdW and 0.29 (25%) in RPBE. In rev-vdW-DF2, all of them were too strong. RPBE's error is mostly that of NH₃ and two alkanes, which it binds too weakly or not at all. In rev-vdW-DF2, 7 differences between them of over 0.2 eV (0.61 on average) were 25% off, and 100% had the right sign. So rev-vdW-DF2 missed our pass mark (0.2 eV and 25%, with differences under 50% off and 85% right in sign). Trends between faces are barely tested. No measured case had a halogen, a precursor or a large ligand, or was on Mo or a compound.", "That check is of clean faces. Among spectators only two values were checked, water's binding among O on Ru and CO's barrier to burning among O on Rh (with 0.44 of a layer, against the measured 0.5), and the mean absolute error was 0.18 eV (20% of the mean size) in rev-vdW-DF2, 0.33 (37%) in r²SCAN+rVV10, 0.18 (21%) in optB88-vdW and 0.27 (30%) in RPBE. These are too few for a pass.", "A lower arrangement may exist. A fragment that is no step's reactant has seldom had such a start.", "Of 161 random states and tops on covered faces, a search twice as long from another seed found one lower by over 0.1 eV for 29 (18%), by 1.12 eV at most, and only a higher one for 25. It found one for 1 of the 2 that had none.", "In 14 random cases with no spin in the narrower cells, VASP's r²SCAN+rVV10 gave the saddles' heights over their two ends within 0.008 eV of this program's on average (1.0% of their mean size), and 0.04 eV at worst."], "search": "The learned potential PET-MAD relaxed 32 starts. Another learned potential relaxed the lowest again, with more starts. DFT relaxed 3 of the proposed structures.", "reaction": "0.5 H2(g) → H*", "its_energy_eV": {"covered": {"rev-vdW-DF2": -0.35, "r²SCAN+rVV10": -0.47, "optB88-vdW": -0.35, "RPBE": -0.29, "range": "0.18 eV, 49% of their mean size (0.12 eV without RPBE)", "signs": "agree"}, "clean": {"rev-vdW-DF2": -0.29, "r²SCAN+rVV10": -0.37, "optB88-vdW": -0.31, "RPBE": -0.22}}, "rise_from_the_clean_face_eV": {"rev-vdW-DF2": -0.06, "r²SCAN+rVV10": -0.1, "optB88-vdW": -0.04, "RPBE": -0.07, "range": "0.06 eV, of values near zero (0.06 eV without RPBE)", "signs": "agree"}, "in_rev-vdW-DF2": {"bonded": "H to 1 Si", "bonded_on_the_clean_face": "H to 1 Si", "bonds_to_the_slab_Å": {"H1–Si(l)": [1.51]}, "bader_charge_e": -0.61, "work_function_eV": {"the_layer_alone": 4.66, "with_it": 4.62}, "wavenumbers_cm-1": "509 530 2019", "structure_Å": "H1 0.00 0.00 3.04; Si(l) -0.03 -0.61 1.66"}, "run_times": ["a search for a fragment's layers with the learned potential PET-MAD (132 atoms): 6,828 s on 16 vCPUs (AMD EPYC).", "anneals by molecular dynamics, and relaxations with a learned potential, and not DFT (116 atoms): 104 s on one shared H100.", "relaxations with a learned potential, and not DFT, 2 runs (116 to 117 atoms): 1 to 10 s each on one shared H100.", "rev-vdW-DF2 relaxation of a slab in our DFT code, 7 runs (116 to 117 atoms): 104 to 368 s each on 16 vCPUs (AMD EPYC, Intel Xeon).", "rev-vdW-DF2 single point on a slab in our DFT code, with a search for lower electronic states, 4 runs (116 to 117 atoms): 42 to 459 s each on 16 vCPUs (AMD EPYC, Intel Xeon).", "a search for a fragment's poses with the learned potential PET-MAD (117 atoms): 84 s on 16 vCPUs (AMD EPYC).", "r²SCAN+rVV10 single point on a slab in our DFT code, with a search for lower electronic states, 2 runs (116 to 117 atoms): 150 to 243 s each on 16 vCPUs (AMD EPYC).", "optB88-vdW single point on a slab in our DFT code, with a search for lower electronic states, 2 runs (116 to 117 atoms): 34 to 49 s each on 16 vCPUs (AMD EPYC).", "RPBE single point on a slab in our DFT code, with a search for lower electronic states, 2 runs (116 to 117 atoms): 33 to 36 s each on 16 vCPUs (AMD EPYC).", "rev-vdW-DF2 force constants of an adsorbate by finite differences in our DFT code (117 atoms): 243 s on 16 vCPUs (Intel Xeon)."]}